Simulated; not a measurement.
{"formula": "Ca2Pt4ZnSn3", "space_group": "P-4m2", "property": "Bader charges", "method": {"name": "r²SCAN, with Bader's analysis of the density", "program": "our DFT code", "known_error": "In our tests on over 100 crystals, our DFT code's and VASP's mean charges of an element differed by 0.01 e in the median, and by about 0.3 e at most, in perchlorates, where our DFT code's match a calculation with all the electrons."}, "notes": ["Sites are numbered by element in the order of the structure's list, and are given only where an element's atoms differ by 0.05 e or more.", "A Bader charge is not an oxidation state: in a salt it's usually smaller, and in an alloy it also counts how the atoms share the space.", "Our own script averages the atoms' charges, and gives any maximum of the density on a bond between two like atoms of a non-metal or metalloid to those atoms.", "Electrons between the atoms, as in an electride, count as an atom's unless the density has a maximum there.", "The values leave out spin–orbit coupling."], "structure": {"cell": {"a": 4.366, "c": 11.17}, "sites": [["Ca", "2g", 0, 0.5, 0.2571], ["Pt", "1a", 0, 0, 0], ["Pt", "1b", 0.5, 0.5, 0], ["Pt", "2g", 0, 0.5, 0.6326], ["Zn", "1c", 0.5, 0.5, 0.5], ["Sn", "1d", 0, 0, 0.5], ["Sn", "2g", 0, 0.5, 0.8651]], "relaxed_in": "r²SCAN", "starting_structure": "a calculated one from the Alexandria database"}, "values": {"mean_charges_e": {"Ca": 1.47, "Pt": -1.23, "Zn": 0.39, "Sn": 0.53}, "charges_of_unlike_sites_e": {"Pt1": -0.96, "Pt2": -0.96, "Pt3": -1.5}, "mean_basin_volumes_Å3": {"Ca": 14.5, "Pt": 26.7, "Zn": 14.8, "Sn": 20.7}}, "ground_state": {"method": "r²SCAN", "program": "our DFT code", "energy_above_hull_meV_per_atom": 67, "magnetic_order": "none"}, "run_times": {"this_property": ["Our DFT code, r²SCAN single point with Bader charges (10 atoms, 384 k-points): 44 s on 4 vCPUs (AMD EPYC)."]}}